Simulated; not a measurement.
{"formula": "Ca13Nb3Si8O36", "space_group": "P1", "property": "refractive index and optical absorption", "method": {"name": "r²SCAN by independent particles, moved to HSE06's gap, without excitons, local fields, phonons or spin–orbit coupling", "program": "dft", "known_error": "We have no test on magnets, and in our tests on 54 other crystals with direct gaps over 1.2 eV, it missed the refractive index measured below the gap by 3% on average."}, "notes": ["The onsets share the error of HSE06's gap. In our one test on a magnet of a 4d or 5d metal HSE06's gap was about 2 eV wider than the measured one, and in 44 magnetic insulators of 3d metals it missed by 0.7 eV on average.", "Coordinates of k are in the reciprocal axes of the conventional cell.", "The remaining notes are on the crystal's structure and ground state.", "r²SCAN can choose the wrong magnetic order, or give one to a crystal that really has none."], "caution": "Some of these results are doubtful; see the notes after them.", "structure": {"cell": {"a": 7.306, "b": 10.432, "c": 10.824, "alpha": 89.8, "beta": 70.73, "gamma": 89.8}, "sites": [["Ca", "1a", 0, 0, 0], ["Ca", "1a", -0.0018, 0.3092, 0.4978], ["Ca", "1a", 0.1333, 0.5187, 0.7359], ["Ca", "1a", 0.2931, 0.018, 0.4012], ["Ca", "1a", 0.3126, 0.2794, 0.8824], ["Ca", "1a", 0.4256, 0.8043, 0.641], ["Ca", "1a", 0.4436, 0.5006, 0.1321], ["Ca", "1a", 0.4965, 0.3196, 0.5091], ["Ca", "1a", 0.4978, -0.0001, 0.0084], ["Ca", "1a", 0.6137, 0.5275, 0.7614], ["Ca", "1a", 0.6419, 0.7834, 0.2421], ["Ca", "1a", 0.9298, 0.4883, 0.1496], ["Ca", "1a", 0.9286, 0.8051, 0.6408], ["Nb", "1a", 0.1225, 0.7888, 0.2523], ["Nb", "1a", 0.8134, 0.0135, 0.3852], ["Nb", "1a", 0.8173, 0.2922, 0.8795], ["Si", "1a", 0.1961, 0.0949, 0.6812], ["Si", "1a", 0.1973, 0.2097, 0.1885], ["Si", "1a", 0.3031, 0.7265, 0.9487], ["Si", "1a", 0.3052, 0.5934, 0.4417], ["Si", "1a", 0.626, 0.22, 0.1957], ["Si", "1a", 0.6253, 0.0736, 0.6994], ["Si", "1a", 0.7377, 0.7104, 0.9608], ["Si", "1a", 0.74, 0.5941, 0.449], ["O", "1a", 0.0008, 0.9033, 0.4271], ["O", "1a", 0.039, 0.1462, 0.816], ["O", "1a", 0.0415, 0.1512, 0.3219], ["O", "1a", 0.1589, 0.6671, 0.087], ["O", "1a", 0.1732, 0.9476, 0.6461], ["O", "1a", 0.1792, 0.3614, 0.1708], ["O", "1a", 0.2013, 0.6813, 0.5669], ["O", "1a", 0.215, 0.1326, 0.0562], ["O", "1a", 0.2227, 0.18, 0.551], ["O", "1a", 0.2535, 0.4454, 0.4746], ["O", "1a", 0.2801, 0.8791, 0.9456], ["O", "1a", 0.284, 0.6411, 0.3038], ["O", "1a", 0.3069, 0.659, 0.815], ["O", "1a", 0.3528, 0.885, 0.2183], ["O", "1a", 0.4002, 0.1731, 0.2197], ["O", "1a", 0.4, 0.1121, 0.714], ["O", "1a", 0.4075, 0.4016, 0.7076], ["O", "1a", 0.5154, 0.6795, 0.9586], ["O", "1a", 0.5405, 0.6178, 0.4106], ["O", "1a", 0.5785, 0.3806, 0.9432], ["O", "1a", 0.5835, 0.9182, 0.4348], ["O", "1a", 0.6391, 0.3709, 0.2113], ["O", "1a", 0.6475, 0.1464, 0.8257], ["O", "1a", 0.6485, 0.9224, 0.708], ["O", "1a", 0.6663, 0.1457, 0.3171], ["O", "1a", 0.7121, 0.6665, 0.5848], ["O", "1a", 0.7341, 0.6257, 0.0879], ["O", "1a", 0.7476, 0.1605, 0.0535], ["O", "1a", 0.7515, 0.8598, 0.9987], ["O", "1a", 0.7567, 0.1285, 0.5544], ["O", "1a", 0.7833, 0.4435, 0.45], ["O", "1a", 0.8726, 0.6637, 0.8191], ["O", "1a", 0.8861, 0.372, 0.7166], ["O", "1a", 0.8895, 0.6664, 0.3215], ["O", "1a", 0.9149, 0.9206, 0.2183], ["O", "1a", 0.9924, 0.3846, 0.9381]], "relaxed_in": "r²SCAN", "starting_structure": "a calculated one from the Materials Project"}, "values": {"refractive_index_at_long_wavelengths": 1.76, "electronic_permittivity": 3.09, "refractive_index_at_589_nm": 1.74, "refractive_index_at_589_nm_by_polarisation": {"at 40° from b": 1.65, "at 18° from c": 1.76, "at 35° from a": 1.79}, "birefringence_at_long_wavelengths": 0.032, "birefringence_at_589_nm": 0.134, "abbe_number": null, "onset_of_direct_absorption_at_1_per_μm_eV": 2.07, "onset_above_band_gap_eV": 0.01, "onset_of_direct_absorption_at_10_per_μm_eV": 6.21, "direct_absorption_at_589_nm_per_μm": 0.77, "efficiency_of_an_ideal_solar_cell_0.5_μm_thick_by_direct_absorption_percent": 4.2}, "ground_state": {"method": "r²SCAN", "program": "dft", "energy_above_hull_meV_per_atom": 12, "magnetic_order": "ferromagnetic", "kind_of_order_is_decided_in_this_method": false}, "notes_on_the_results": {"notes": ["Every transition is moved up by 1.18 eV, which makes the least direct gap 2.07 eV, as in HSE06. That is also its band gap, to within 0.02 eV.", "The transition across r²SCAN's least direct gap, at the zone-boundary point k = (0.5, 0, 0), is forbidden or nearly so: its Kane energy 2|p|²/m is under 0.01 eV. No transition at that point up to 3.0 eV higher has a mean Kane energy of 1 eV.", "Some polarisation reaches 1 per μm at 2.07 eV, but from 2.98 to 4.52 eV none does, and only at 5.31 eV do they all. The first polarisation lies at 44° from b and the last at 46° from b, 90° apart. In between, the strongest absorption falls back to 0.00 per μm, at 3.51 eV.", "Up to 9 eV, the mean ε₂, smoothed by 0.1 eV, has a peak of 1.9 at 7.0 eV.", "Light of 589 nm lies above the direct gap, so the index there is the real part of a complex one, which we haven't tested and which can change fast with the wavelength. The mean index rises by 0.0147 from 656 to 486 nm, for an Abbe number of 50.4, which doesn't count, since the crystal absorbs at or near those wavelengths.", "Sunlight (AM1.5G) offers 13.5 mA/cm² above the band gap of 2.05 eV, of which a film 500 nm thick on a mirror, with no reflection at its front, absorbs 2.7. With only the radiative loss of a perfect absorber with that gap, a film's efficiency would be 4.2%. That is as uncertain as the absorption near the edge.", "The shift exceeds the gap that it corrects, so the strength of the absorption near the edge is uncertain. Where that absorption is strong, the index is uncertain too, even at long wavelengths. In a magnet one shift for all transitions is crude, and those within an ion's own shell, which colour many such crystals, are missing.", "A weaker band lies below the main absorption, and the onset at 1 per μm may be either's.", "The remaining notes are on the crystal's structure and ground state.", "The magnetic order is undecided, since the lowest states are too close to rank with confidence. The spins lie 7.3 Å or more apart and hardly couple, so they would be paramagnetic at all but the lowest temperatures.", "Without a U, the gap in r²SCAN of a compound with moments on an open d shell can be several times too narrow."]}, "run_times": {"this_property": ["HSE06 single point with band energies (60 atoms, 12 k-points, bands at 6 k-points, spin-polarised): 2.4 min on 32 vCPUs (AMD EPYC).", "r²SCAN single point with independent-particle optics (60 atoms, 48 k-points, 459 bands, k·p interpolation between the k-points, spin-polarised): 9.2 min on 16 vCPUs (Intel Xeon).", "r²SCAN single point with independent-particle optics (60 atoms, 48 k-points, 1 k-point for the optics, 155 empty bands, spin-polarised): 11 min on 16 vCPUs (Intel Xeon).", "Together these used 6.6 vCPU-hours."]}}